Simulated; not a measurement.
{"formula": "ScTiZn2", "space_group": "P4/mmm", "property": "magnetic ground state among collinear orders", "method": {"name": "r²SCAN", "program": "dft", "known_error": "On metals with no moment on V to Ni or in an f shell in our tests, it told rightly whether a magnet has a net moment or is an antiferromagnet in 4 of 7, gave moments to 7 of 18 that have no magnetic order, and made weak magnets' moments several times too large. Its competing phases and elements may have used any of our builds. Put on one zero, their energies agreed within 0.13 meV per atom in nine of ten, but about one magnetic run in fifty ended in another state."}, "notes": ["The moments are spins alone, and a site's is that within a sphere whose radius is about 0.4 of its atom's shortest bond.", "r²SCAN can give a metal moments that are too large, or that the real one lacks, and can choose the wrong order."], "caution": "Some of these results are doubtful; see the notes after them.", "structure": {"cell": {"a": 4.552, "c": 3.268}, "sites": [["Sc", "1a", 0, 0, 0], ["Ti", "1c", 0.5, 0.5, 0], ["Zn", "2e", 0, 0.5, 0.5]], "relaxed_in": "r²SCAN", "starting_structure": "a calculated one from the Alexandria database"}, "values": {"magnetic_order": "antiferromagnetic", "kind_of_order_is_decided_in_this_method": true, "net_moment_μB_per_formula_unit": 0.0, "site_moments_μB": {"Ti": [1.07, -1.07]}, "list_of_orders": [{"order": "the ground state's order (spins opposed in none of the Ti–Ti pairs at 3.27 Å and all at 4.55 Å)", "energy_meV_per_magnetic_atom": -61}, {"order": "spins opposed in half of the Ti–Ti pairs at 3.27 Å and all at 4.55 Å", "energy_meV_per_magnetic_atom": -18.6}, {"order": "spins opposed in none of the Ti–Ti pairs at 3.27 Å and half at 4.55 Å", "energy_meV_per_magnetic_atom": -18.5}, {"order": "parallel spins (0.8 μB on Ti)", "energy_meV_per_magnetic_atom": 0}, {"order": "spins opposed in all of the Ti–Ti pairs at 3.27 Å and none at 4.55 Å (0.8 μB on Ti)", "energy_meV_per_magnetic_atom": 24}]}, "ground_state": {"method": "r²SCAN", "program": "dft", "energy_above_hull_meV_per_atom": 32}, "notes_on_the_results": {"notes": ["By their coarse meshes of k-points, the list's energies can be several meV off.", "Spins are parallel out to 3.27 Å, and opposed in all of the Ti–Ti pairs at 4.55 Å and in all at 5.60 Å. The spins form alternating (110) layers, 3.2 Å apart.", "This is the lowest state found from ten collinear starts. The list's distances and energies, per Ti, are from rougher runs with fewer k-points, on the structure relaxed from parallel spins. With the full k-points, and relaxed only where that promised a gain, this state lies 65 meV per Ti below parallel spins. Relaxing this order promised next to no gain, so its structure is the one to which the parallel start relaxed. The list leaves out further states, from +22 up."]}}